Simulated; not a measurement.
{"formula": "Ba3SrTe2O9", "space_group": "P-3m1", "property": "electric field gradients and quadrupole couplings", "method": {"name": "r²SCAN", "program": "dft", "known_error": "These runs use's own PAW data, which differ from the ground state's."}, "notes": ["The gradients are for atoms at rest. Vzz is the tensor's principal value of largest size. A coupling is the size of eQVzz/h, for the isotope's tabulated quadrupole moment Q (Stone, IAEA, INDC(NDS)-0833, 2021). A site's number counts its element's sites in the structure's order.", "Spin–orbit coupling is left out, which can move the gradients at and beside Te. In our tests it moved some heavy elements' by next to nothing, and Bi's in Bi₂Se₃ by over half."], "caution": "Some of these results are doubtful; see the notes after them.", "values": {"sites": {"Ba1": {"Vzz_1e21_V_per_m2": 2.72, "asymmetry": 0.0, "isotope": "137Ba", "quadrupole_coupling_size_MHz": 15.5, "highest_NQR_line_MHz": 7.76}, "Ba2": {"Vzz_1e21_V_per_m2": -1.35, "asymmetry": 0.0, "isotope": "137Ba", "quadrupole_coupling_size_MHz": 7.7, "highest_NQR_line_MHz": 3.85}, "Sr": {"Vzz_1e21_V_per_m2": -0.68, "asymmetry": 0.0, "isotope": "87Sr", "quadrupole_coupling_size_MHz": 5.03, "highest_NQR_line_MHz": 0.838}, "Te": {"Vzz_1e21_V_per_m2": -16.8, "asymmetry": 0.0}, "O1": {"Vzz_1e21_V_per_m2": 13.1, "asymmetry": 0.0, "Vzz_axis": "towards a neighbouring Te", "isotope": "17O", "quadrupole_coupling_size_MHz": 8.11, "highest_NQR_line_MHz": 2.43}, "O2": {"Vzz_1e21_V_per_m2": 8.03, "asymmetry": 0.04, "Vzz_axis": "towards a neighbouring Te", "isotope": "17O", "quadrupole_coupling_size_MHz": 4.97, "highest_NQR_line_MHz": 1.49}}}, "structure": {"cell": {"a": 6.115, "c": 7.451}, "sites": [["Ba", "1a", 0, 0, 0], ["Ba", "2d", "1/3", "2/3", 0.3204], ["Sr", "1b", 0, 0, 0.5], ["Te", "2d", "1/3", "2/3", 0.8324], ["O", "3e", 0.5, 0, 0], ["O", "6i", 0.1823, 0.8177, 0.6862]], "relaxed_in": "r²SCAN", "starting_structure": "a calculated one from the Alexandria database"}, "ground_state": {"method": "r²SCAN", "program": "dft", "energy_above_hull_meV_per_atom": 100, "magnetic_order": "none"}, "notes_on_the_results": {"notes": ["By Löwdin's projections in the DFT code, O1's p orbital along the axis of Vzz holds 1.44 electrons, and the two across it 1.78 each on average; O2's p orbital along the axis of Vzz holds 1.51 electrons, and the two across it 1.76 each on average. These counts move charge from anions to cations, so they compare only between sites with like neighbours, and to about 0.03 electron. In our tests such counts followed large changes of a gradient, but not always those of about 10%.", "At Ba1, Ba2, Sr and Te, a coarser mesh of k-points may change the gradient by up to a quarter, or by 0.04 × 10²¹ V/m² where it is small.", "The remaining notes are on the crystal's structure and ground state.", "The ground state's bands, in r²SCAN, touch or overlap only slightly, and that functional can close a real gap."]}, "run_times": {"this_property": ["r²SCAN single point with electric field gradients (15 atoms, 972 k-points): 41 s on 4 vCPUs (Intel Xeon).", "r²SCAN single point with electric field gradients on a coarser k-mesh as a check (15 atoms, 448 k-points): 29 s on 4 vCPUs (Intel Xeon).", "r²SCAN single point (15 atoms, 448 k-points): 9 s on 16 vCPUs (AMD EPYC).", "Together these used 7.1 vCPU-minutes."]}}